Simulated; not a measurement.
{"formula": "ScAlN2", "space_group": "Pmc2_1", "property": "band gap", "method": {"name": "HSE06, without phonons or spin–orbit coupling, but for the values that name the coupling", "program": "dft"}, "notes": ["Coordinates of k are in the reciprocal axes of the conventional cell."], "structure": {"cell": {"a": 3.323, "b": 5.904, "c": 4.952}, "sites": [["Sc", "2a", 0, 0.1755, 0], ["Al", "2b", 0.5, 0.3403, 0.4814], ["N", "2a", 0, 0.1831, 0.5643], ["N", "2b", 0.5, 0.3594, 0.1015]], "relaxed_in": "r²SCAN", "starting_structure": "an ordered model of a disordered alloy, made by putting other elements into a structure from the Materials Project or the Crystallography Open Database and relaxing it with the learned potential PET-OMat"}, "values": {"band_gap_eV": 4.23, "gap_type": "indirect", "valence_top_at": "zone-boundary point k = (0.5, 0.5, 0)", "conduction_bottom_at": "Γ", "least_direct_gap_eV": 4.27, "least_direct_gap_at": "zone-boundary point k = (0.5, 0.5, 0)", "band_gap_with_spin_orbit_eV": 4.23}, "ground_state": {"method": "r²SCAN", "program": "dft", "energy_above_hull_meV_per_atom": 197, "band_gap_eV": 3.42, "magnetic_order": "none"}, "notes_on_the_results": {"notes": ["Spin–orbit coupling doesn't change the gap in r²SCAN on this structure, and so is taken not to change HSE06's.", "The remaining notes are on the crystal's structure and ground state.", "Another structure of this formula, one from the Materials Project in space group Pna2_1, lies 20 meV per atom below the crystal."], "on_the_method": {"known_error": "In our tests on crystals other than halides to which it gave 4 to 6 eV, HSE06 missed 14 measured band gaps by 0.4 eV on average, nearly always too narrow, and 28 edges of absorption by as much, either way."}}, "run_times": {"this_property": ["HSE06 single point with band energies (8 atoms, 64 k-points, bands at 2 k-points): 11 s on 16 vCPUs (AMD EPYC).", "r²SCAN+SOC single point with band energies (8 atoms, 90 k-points, with a search for the band edges over many further k-points): 11 s on 16 vCPUs (AMD EPYC).", "Together these used 5.9 vCPU-minutes.", "Of these, the runs added for a study of the band edges with spin–orbit coupling (methods run: r²SCAN+SOC) used 2.9 vCPU-minutes.", "A calculation may also rest on runs that weren't added for it."]}}